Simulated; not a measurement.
{"formula": "Na2InAsTe4", "space_group": "P2/m", "property": "spin–orbit splittings at the band edges", "method": {"name": "r²SCAN with spin–orbit coupling", "program": "dft", "known_error": "In our tests on 11 semiconductors with no atom heavier than tellurium, r²SCAN's split-off energies were typically 5% under the measured ones (in Carrier and Wei, arXiv:cond-mat/0403409), while its gaps are usually too narrow, and its spin splittings have had only one test against measurement (Sakano et al., arXiv:1205.3005)."}, "notes": ["The bands, and so the gap, were made self-consistent with spin–orbit coupling, with no atom moved.", "The crystal has an inversion, which with time reversal keeps every level twofold, so no band's spins are split.", "Coordinates of k are in the reciprocal axes of the conventional cell.", "The remaining notes are on the crystal's structure and ground state.", "With spin–orbit coupling a gap in r²SCAN+rVV10 is usually too narrow, so it needn't be nearer the real one than the gap without."], "caution": "Some of these results are doubtful; see the notes after them.", "values": {"r²SCAN_gap_without_the_coupling_eV": 0.31, "r²SCAN_gap_with_the_coupling_eV": 0.19, "valence_top_at": "zone-boundary point k = (0, 0, 0.5)", "conduction_bottom_at": "zone-boundary point k = (0.5, 0.5, −0.5)", "valence_spin_splitting_meV": 0, "valence_spin_splitting_coefficient_α_eV_Å": 0, "conduction_spin_splitting_meV": 0, "conduction_spin_splitting_coefficient_α_eV_Å": 0}, "structure": {"cell": {"a": 7.261, "b": 4.236, "c": 7.904, "beta": 108.09}, "sites": [["Na", "1a", 0, 0, 0], ["Na", "1e", 0.5, 0.5, 0], ["In", "1f", 0, 0.5, 0.5], ["As", "1g", 0.5, 0, 0.5], ["Te", "2m", 0.2458, 0, 0.7224], ["Te", "2n", 0.2666, 0.5, 0.2807]], "relaxed_in": "r²SCAN+rVV10", "starting_structure": "a calculated one from the Alexandria database"}, "ground_state": {"method": "r²SCAN+rVV10", "program": "dft", "energy_above_hull_meV_per_atom": 44, "magnetic_order": "none"}, "notes_on_the_results": {"notes": ["In so narrow a gap the coupling may have inverted the bands, which this calculation doesn't check.", "Without the coupling, neither edge is a threefold level that lies clear of the other bands, so no split-off energy is given.", "The remaining notes are on the crystal's structure and ground state.", "In r²SCAN+rVV10, a gap as narrow as this crystal's is often half the real one, or less."]}, "run_times": {"this_property": ["r²SCAN single point, 2 runs (8 atoms): 13 s (48 k-points) and 25 s (168 k-points) on 4 vCPUs (Intel Xeon).", "r²SCAN single point with band energies (8 atoms, 100 k-points, bands at 170 k-points): 13 s on 16 vCPUs (Intel Xeon).", "r²SCAN single point with band energies, 2 runs (8 atoms, 100 k-points): 9 s (bands at 24 k-points) and 31 s (bands at 55 k-points) on 4 vCPUs (Intel Xeon).", "r²SCAN+SOC single point with band energies (8 atoms, 72 k-points, with a search for the band edges over many further k-points): 15 s on 16 vCPUs (Intel Xeon).", "Together these used 13 vCPU-minutes."]}}